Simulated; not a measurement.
{"formula": "Ti2V11", "space_group": "R-3m", "property": "relaxed structure and formation energy", "method": {"name": "r²SCAN", "program": "dft", "known_error": "On magnetic metals in our tests, it missed measured formation enthalpies by 0.08 eV per atom and volumes by 2% on average. Its competing phases and elements may have used any of our builds. Put on one zero, their energies agreed within 0.13 meV per atom in nine of ten, but about one magnetic run in fifty ended in another state."}, "notes": ["A learned potential took the relaxation's first steps, and DFT finished it. No distortion of lower symmetry was looked for, except any that an order of spins or orbitals brings, so the crystal may be unstable against one.", "The hull is built from a list of measured and predicted phases of these elements, in the same method. Most of those were relaxed by a learned potential and then loosely by DFT, which in a few left the potential's cell as it was.", "In our tests the cohesive energies of 22 transition metals missed by 0.4 eV per atom on average, and a compound carries its elements' errors in proportion.", "The states at the Fermi level are averaged over about 0.1 eV.", "A label such as V1 counts that element's sites, in the structure's order.", "The formation energy is relative to ω-Ti (lower in r²SCAN than its usual form) and bcc V.", "Our list of phases has no other structure of this formula, so none was compared.", "r²SCAN can give a metal moments that are too large, or that the real one lacks, and can choose the wrong order."], "structure": {"cell": {"a": 4.857, "c": 27.381}, "sites": [["Ti", "6c", 0, 0, 0.3519], ["V", "3a", 0, 0, 0], ["V", "6c", 0, 0, 0.1674], ["V", "6c", 0, 0, 0.4575], ["V", "18h", 0.1658, 0.8342, 0.7451]], "relaxed_in": "r²SCAN", "before_relaxation": {"source": "a calculated one from the Open Quantum Materials Database", "space_group": "R-3m", "cell": {"a": 4.861, "c": 26.524}, "sites": [["Ti", "6c", 0, 0, 0.3528], ["V", "3a", 0, 0, 0], ["V", "6c", 0, 0, 0.1674], ["V", "6c", 0, 0, 0.4603], ["V", "18h", 0.1653, 0.8347, 0.7456]]}}, "values": {"formation_energy_eV_per_atom": 0.099, "energy_above_hull_meV_per_atom": 107, "cohesive_energy_eV_per_atom": 4.57, "band_gap_eV": 0.0, "states_at_fermi_level_per_eV_per_atom": 1.33, "unenhanced_sommerfeld_coefficient_mJ_per_K2_per_mol_of_atoms": 3.14, "density_g_per_cm3": 5.84, "volume_Å3_per_atom": 14.34, "magnetic_order": "ferrimagnetic", "kind_of_order_is_decided_in_this_method": true, "net_moment_μB_per_formula_unit": 1.74, "dimensions_of_bonding": 3, "is_polar": false, "nearest_neighbours_Å": {"V–V": 2.33, "Ti–V": 2.85}, "neighbours": {"Ti": "13 V at 2.85 to 3.00 Å and 3 Ti at 2.98 Å", "V1": "6 V at 2.57 Å and 6 Ti at 2.85 Å [icosahedron]", "V2": "15 V at 2.77 to 3.04 Å", "V3": "13 V (1 at 2.33 and 12 at 2.73 to 3.04 Å) and 1 Ti at 2.89 Å", "V4": "9 V at 2.42 to 2.81 Å and 3 Ti (2 at 2.93 and 1 at 3.00 Å) [icosahedron]"}, "lowest_mixture_of_other_formulas": [{"formula": "V", "share_of_atoms": 0.538}, {"formula": "TiV2", "space_group": "I4/mmm", "share_of_atoms": 0.462, "formation_energy_eV_per_atom": -0.016, "structure_is_from": "Alexandria"}], "energy_above_that_mixture_meV_per_atom": 107}, "run_times": {"relaxation_and_ground_state": ["The learned potential PET-OMat, first guess at the structure, which DFT may not use (13 atoms): 9 s on 4 vCPUs (AMD EPYC).", "r²SCAN single point (13 atoms, 50 k-points, spin-polarised): 4.6 min on 4 vCPUs (Intel Xeon).", "r²SCAN relaxation, 2 runs (13 atoms, 256 k-points): 15 s (7 steps) and 51 s (spin-polarised, 10 steps) on 16 vCPUs (Intel Xeon).", "r²SCAN single point, 12 runs (13 atoms): from 18 s (256 k-points, light settings) to 2.4 min (256 k-points, spin-polarised, light settings) on 4 vCPUs (Intel Xeon), summing to 14 min.", "r²SCAN single point, 5 runs (spin-polarised): from 19 s (13 atoms, 500 k-points) to 76 s (26 atoms, 256 k-points) on 16 vCPUs, summing to 3.3 min.", "r²SCAN relaxation, 2 runs (13 atoms, 256 k-points, spin-polarised, 7 steps): 10 to 15 min each on 16 vCPUs (Intel Xeon).", "r²SCAN single point with band energies (13 atoms, 512 k-points, bands at 150 k-points, spin-polarised): 45 s on 16 vCPUs (Intel Xeon).", "Together these used 9.4 vCPU-hours."]}}